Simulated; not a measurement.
{"formula": "SrIrN", "space_group": "P4_2/mmc", "property": "band gap", "method": {"name": "HSE06, without phonons or spin–orbit coupling, but for the values that name the coupling", "program": "dft", "known_error": "In our tests HSE06 closed several narrow gaps, of up to 0.3 eV, and an optical one of 0.75 eV. A zero can also be false where the real crystal has a lower symmetry."}, "notes": ["The calculation keeps the crystal's symmetry, so it could miss a gap that needs orbitals or charges to order, or atoms to pair."], "values": {"band_gap_eV": 0.0, "band_gap_with_spin_orbit_eV": 0.0}, "structure": {"cell": {"a": 3.752, "c": 7.915}, "sites": [["Sr", "2e", 0, 0, 0.25], ["Ir", "2b", 0.5, 0.5, 0], ["N", "2c", 0, 0.5, 0]], "relaxed_in": "r²SCAN", "starting_structure": "a calculated one from the Alexandria database"}, "ground_state": {"method": "r²SCAN", "program": "dft", "energy_above_hull_meV_per_atom": 0, "band_gap_eV": 0.0, "band_gap_with_spin_orbit_eV": 0.0, "magnetic_order": "none"}, "notes_on_the_results": {"notes": ["When HSE06 is made self-consistent with spin–orbit coupling, there is still no gap."]}, "run_times": {"this_property": ["HSE06 single point with band energies (6 atoms, 128 k-points, bands at 5 k-points): 15 s on 16 vCPUs (AMD EPYC).", "HSE06 single point (6 atoms, 128 k-points): 11 s on 16 vCPUs (AMD EPYC).", "r²SCAN+SOC single point with band energies (6 atoms, 294 k-points, with a search for the band edges over many further k-points): 8 s on 16 vCPUs (AMD EPYC).", "HSE06+SOC single point with band energies (6 atoms, 128 k-points, bands at 2 k-points): 63 s on 16 vCPUs (AMD EPYC).", "Together these used 26 vCPU-minutes."]}}